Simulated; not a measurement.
{"formula": "BaCu2GeS4", "space_group": "P3_121", "property": "point defect", "of": {"defect": "Co on Cu's site"}, "method": {"name": "DD-RSH-CAM supercell at one k-point, with the atoms held where r²SCAN left them after a search in PBEsol, and corrected for its size", "program": "VASP 6.6.1, with our DFT code for the band gap and the permittivities, and pydefect 0.10.1 for the correction", "known_error": "Only four levels of V to Ni in semiconductors were checked, which were 0.5 eV from measured ones on average and up to 1.2."}, "notes": ["Charges from +4 to −2 were calculated, in a supercell of 72 atoms whose images lie 10.8 Å apart. There, at one mean-value k-point, away from Γ, VASP relaxed 37 defect structures with PBEsol, and then, with r²SCAN, the best at each charge that the defect held. A relaxation stops, often at its first step in the second functional, once it is predicted to gain under 4 meV more in the first or 8 meV in the second, and that gain is counted. One that runs out of steps may have up to 50 meV left. The size correction (after Kumagai and Oba) uses a static permittivity of 10.3 to 10.4 by axis.", "VASP then ran DD-RSH-CAM on five of the defect's structures and on the perfect cell, with the atoms held. Those are the states that were stable in r²SCAN or might become so, with any other spin that lay lowest in PBEsol but that neither of the two could hold, and the hybrid hasn't tested any other charge. The valence-band top is the perfect cell's highest level, moved by r²SCAN's step from its k-point to the true top, and the gap of 3.1 eV is DD-RSH-CAM's by our DFT code. DD-RSH-CAM's share of exact exchange falls from 100% at short range to 14% at long range, which is the inverse of the crystal's electronic permittivity, and is half way between at 0.4 Å. In our tests DD-RSH-CAM gives Cu₂O its measured gap, but makes those of CuCl, CuBr and CuI 0.5 to 0.8 eV too wide.", "Only the nearest neighbours are listed, so longer bonds may be left out.", "The remaining notes are on the crystal's structure and ground state.", "A measured crystal that otherwise matches it is reported with a distortion to a lower symmetry, which the calculated one lacks.", "r²SCAN puts Cu's and Ag's filled d levels too high, so such a compound's gap is typically 0.6 to 1.1 eV too narrow, and can close."], "caution": "Some of these results are doubtful; see the notes after them.", "structure": {"cell": {"a": 6.229, "c": 15.446}, "sites": [["Ba", "3a", 0.4318, 0, "1/3"], ["Cu", "6c", 0.0684, 0.4218, 0.4221], ["Ge", "3b", 0.2886, 0, "5/6"], ["S", "6c", 0.0461, 0.5306, 0.0528], ["S", "6c", 0.0944, 0.7632, 0.498]], "relaxed_in": "r²SCAN", "starting_structure": "a measured one from the Crystallography Open Database"}, "values": {"host_band_gap_eV": 3.06, "stable_charges": [1, 0], "further_charges_may_be_stable": true, "transition_levels": [{"charges": "+1/0", "above_valence_band_eV": 2.52, "below_conduction_band_eV": 0.55}]}, "ground_state": {"method": "r²SCAN", "program": "our DFT code", "energy_above_hull_meV_per_atom": 0, "magnetic_order": "none"}, "notes_on_the_results": {"notes": ["As the Fermi level rises through the gap, the defect's charge goes from +1 to 0. (+1/0) lies 2.52 eV above the valence-band top and 0.55 eV below the conduction-band bottom. No negative state was found to be stable in the gap (though the crossing (0/−1) lies only 0.28 eV inside the conduction band).", "Counting from the valence-band top, the study from r²SCAN's energies, in HSE06's gap of 2.4 eV, has (+1/0) at 0.94 eV; (0/−1) at 2.30 eV. That puts (+1/0) 1.45 eV and (0/−1) 0.09 eV below HSE06's conduction-band bottom.", "At a charge of +1, with three unpaired electrons and 96% of the atoms' spin on one Co, it has 4 S at 2.31 to 2.34 Å, where Cu had 4 S at 2.33 to 2.39 Å. At a charge of 0, with two unpaired electrons and 98% of the atoms' spin on one Co, it has 4 S at 2.27 to 2.39 Å, where Cu had 4 S at 2.33 to 2.39 Å.", "Where Co has a partly filled d or f shell, its levels are less sure, since its structures and spins come from semilocal functionals, and a hybrid too can misplace such a shell. At a charge of +2 a state with two unpaired electrons lay lowest in PBEsol, but had some of its charge in a band. So the one that was kept, with no unpaired electrons, may be an excited state, and that charge more stable than it seems.", "These further numbers aren't settled. A state at a charge of +2 isn't counted, since a carrier is held only weakly or loosely, and a distortion that wasn't calculated might trap it. If it is counted, then by DD-RSH-CAM's own states, at +2, +1, 0, −1 and −2, the uncounted state at a charge of +2 misses being stable by 0.04 eV. The energy of so spread a hole depends on the cell. At its one k-point, the perfect crystal's highest filled level lies 0.14 eV below the valence-band top, and the hole gains up to 0.22 eV by exchange with itself.", "The remaining notes are on the crystal's structure and ground state.", "The crystal's relaxation began in space group P3_1 with 24 atoms in the primitive cell, and ended within 0.03 Å of the higher symmetry of space group P3_121."]}, "run_times": {"this_property": ["Our DFT code, r²SCAN DFPT permittivity and Born charges with their ground state (24 atoms, 50 k-points, further k-points of its own for the field's response): 6 s on one H100 GPU.", "Our DFT code, RPA@r²SCAN dielectric matrix at one q-point with its ground state (24 atoms, 4 k-points, 2,165 empty bands, 100 eV screening cutoff): 1.7 min on 16 vCPUs (Intel Xeon).", "Our DFT code, DD-RSH-CAM single point (24 atoms, 36 k-points): 2.8 min on 16 vCPUs (AMD EPYC).", "Our DFT code, DD-RSH-CAM's screened stand-in single point with band energies (24 atoms, 36 k-points, bands at 1 k-point): 5.3 min on 16 vCPUs (AMD EPYC).", "Our DFT code, r²SCAN single point (24 atoms, 36 k-points): 27 s on 4 vCPUs (Intel Xeon Platinum 8259CL).", "Our DFT code, HSE06 single point with band energies (24 atoms, 36 k-points, bands at 1 k-point): 4.3 min on 16 vCPUs (AMD EPYC).", "Our DFT code, r²SCAN single point with band energies (24 atoms, 50 k-points, bands at 4 k-points): 38 s on 4 vCPUs (Intel Xeon Platinum 8488C).", "Our DFT code, r²SCAN DFPT Γ-point phonons, permittivity and Born charges with their ground state (24 atoms, 50 k-points, further k-points of its own for the field's response): 4.0 min on 16 vCPUs (AMD EPYC).", "pydefect, finite-size charge corrections, 42 runs: 2 to 3 s each on 4 vCPUs (AMD EPYC), summing to 1.7 min.", "Its runs, timed or not, include those on the perfect crystal, and the semilocal search for the defect's structures."]}}